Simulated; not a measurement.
{"formula": "CoAsS", "space_group": "P2_13", "property": "Seebeck coefficient against doping and temperature", "of": {"carriers": "electrons"}, "method": {"name": "Boltzmann equation at a constant relaxation time, on r²SCAN's bands with spin–orbit coupling", "program": "The DFT code and BoltzTraP2 26.3.1", "known_error": "In our only tests with gaps over 1 eV in r²SCAN, on three oxides and TiCoSb, whose gaps reach 2.2 eV, it fell short of all 14 measured coefficients, typically by a third."}, "notes": ["BoltzTraP2 interpolated the bands from 216 k-points that symmetry leaves distinct, and misses further points near the edges by about 2 meV.", "Each mass is that of one parabolic band with as many electrons and the same conductivity or Seebeck coefficient. Those are of the electrons alone, and count the undoped crystal's own among them.", "While one sign of carrier conducts, the coefficient depends on how the relaxation time changes with energy, and not on its length. The second set of values has scattering in proportion to the density of states, which in doped crystals missed measurements by more, nearly always falling short, and sometimes had the wrong sign.", "Doping only moves the Fermi level in the static crystal's bands, which is crude at 10²¹ per cm³. Phonon drag and polarons are left out, and whether the crystal can be so doped or so heated isn't calculated.", "The remaining notes are on the crystal's structure and ground state.", "A real form can lie above another if it is made at high pressure or temperature. DFT can also misrank two forms, as r²SCAN puts rutile above anatase, and hcp Co above bcc.", "The gap in r²SCAN is typically 20 to 30% too narrow, by our tests."], "caution": "Some of these results are doubtful; see the notes after them.", "structure": {"cell": {"a": 5.561}, "sites": [["Co", "4a", 0.0065, 0.0065, 0.0065], ["As", "4a", 0.3798, 0.3798, 0.3798], ["S", "4a", 0.6176, 0.6176, 0.6176]], "relaxed_in": "r²SCAN", "starting_structure": "a calculated one from the Materials Project"}, "values": {"net_doping_per_cm3": [1e+18, 1e+19, 1e+20, 1e+21], "seebeck_coefficient_microvolt_per_K": {"300 K": [-734, -536, -338, -148], "600 K": [-811, -614, -416, -220], "900 K": [-79, -621, -455, -258]}, "seebeck_coefficient_with_scattering_by_density_of_states_microvolt_per_K": {"300 K": [-704, -506, -311, -127], "600 K": [-773, -578, -380, -185], "900 K": [214, -550, -418, -223]}, "conductivity_over_relaxation_time_1e18_per_ohm_m_s": {"300 K": [0.0094, 0.095, 0.96, 11], "600 K": [0.011, 0.11, 1.1, 12], "900 K": [0.034, 0.12, 1.2, 12]}, "undoped_seebeck_coefficient_microvolt_per_K": {"600 K": 568, "900 K": 271}, "undoped_seebeck_coefficient_with_scattering_by_density_of_states_microvolt_per_K": {"600 K": 797, "900 K": 450}, "undoped_conductivity_over_relaxation_time_1e18_per_ohm_m_s": {"600 K": 0.00063, "900 K": 0.036}, "undoped_carriers_of_each_sign_per_cm3": {"600 K": 1.3e+16, "900 K": 9.5e+17}, "fermi_level_above_the_conduction_band_bottom_eV": {"300 K": [-0.15, -0.09, -0.03, 0.05], "600 K": [-0.36, -0.24, -0.12, 0.02], "900 K": [-0.54, -0.4, -0.22, -0.02]}, "conductivity_mass_in_electron_masses": {"300 K": [3.0, 3.0, 2.9, 2.6], "600 K": [2.5, 2.5, 2.5, 2.4], "900 K": [2.4, 2.4, 2.4, 2.3]}, "seebeck_mass_in_electron_masses": {"300 K": [6.4, 6.4, 6.4, 6.0], "600 K": [5.9, 5.9, 5.9, 5.7], "900 K": [5.3, 5.4, 5.3, 5.2]}, "highest_power_factor_over_relaxation_time_1e10_W_per_m_K2_s": {"300 K": 24, "600 K": 57, "900 K": 80}, "doping_at_that_power_factor_per_cm3": {"300 K": 1e+21, "600 K": 1e+21, "900 K": 1e+21}, "seebeck_coefficient_at_that_power_factor_microvolt_per_K": {"300 K": -148, "600 K": -220, "900 K": -258}, "gap_of_these_bands_eV": 1.1}, "ground_state": {"method": "r²SCAN", "program": "dft", "energy_above_hull_meV_per_atom": 12, "magnetic_order": "none"}, "notes_on_the_results": {"notes": ["The undoped crystal's own electrons and holes change the coefficient by 10 μV/K or more up to 10¹⁹ per cm³ at 900 K, and the second set's often at heavier doping and lower temperature too. Those values hang on the gap, and on giving electrons and holes the same relaxation time. r²SCAN usually makes a gap too narrow. HSE06 gives these bands a gap of 1.72 eV.", "The bands have a gap of 1.10 eV, against a gap of 1.13 eV without spin–orbit coupling.", "Within 0.3 eV of their bottom, the conduction bands have minima at a point near k = (0.12, 0, 0) (one valley, in one spin–orbit branch), at Γ (one valley, shared by 3 bands of one spin, 0.01 eV higher), at Γ (one valley, 0.04 eV higher), at a point near k = (0.47, 0.47, 0.46) (one valley, in one spin–orbit branch, 0.13 eV higher) and further off at other points. Here k is in the reciprocal axes of the conventional cell. Valleys with a barrier of under 15 meV between them count as one. Where the coupling parts the spins, a valley that is named for a point may lie beside it.", "The undoped values hang on the gap, and the coefficient above all on the assumption that electrons and holes have the same relaxation time. At 600 K they hold only for a perfect crystal, since a real one's defects can outnumber so few carriers. At 600 K the coefficient can be tens of μV/K off, since the sums count no state over 18 kT from the Fermi level. At 300 K the gap is too wide for the sums to give them.", "The highest power factor is sought among the dopings of 10¹⁷ to 10²¹ per cm³ that give the coefficient the carriers' own sign, and leave the Fermi level within 0.5 eV of the gap. At 300, 600 and 900 K it is still rising at one of those limits.", "The remaining notes are on the crystal's structure and ground state.", "The crystal lies 12 meV per atom above another structure of this formula, one from the Materials Project in space group Pmn2_1."]}, "run_times": {"this_property": ["r²SCAN+SOC single point with band energies, 3 runs (12 atoms, 54 k-points): from 12 s (bands at 22 k-points) to 47 s (bands at 130 k-points) on 16 vCPUs (AMD EPYC), summing to 99 s.", "BoltzTraP2, band interpolation and Boltzmann transport (12 atoms, 32 bands, 216 irreducible k-points): 14 s on 4 vCPUs (AMD EPYC).", "BoltzTraP2, band interpolation and search for valleys (12 atoms, 32 bands, 216 irreducible k-points): 5 s on 4 vCPUs (AMD EPYC).", "Together these used 28 vCPU-minutes."]}}